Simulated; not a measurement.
{"formula": "Ca2CoSi2O7", "space_group": "P-42_1m", "property": "surface energy and band edges", "of": {"face": "(1 0 0)", "termination": "O, with Ca at 1.13 Å beneath it as cut"}, "method": {"name": "r²SCAN+U (U = 2.3 eV on Co) on a slab, with HSE06 for the band edges that are marked so", "program": "dft", "known_error": "Magnets with a gap are untested, and on ten faces of other crystals ionisation energies were on average 0.8 eV too low in r²SCAN and 0.4 eV off in HSE06, and up to 1.7 and 1.1 too low. No slab in those tests had a U."}, "notes": ["Those differ slightly, which adds to the error of any difference between the runs, and can by itself fail a check.", "The slab was started in the crystal's magnetic order, and no other was tried at the face.", "The band edges are the crystal's own, and leave out the face's states in the gap.", "The moments are sizes, for each element's outermost atoms, however deep those lie. Each is within a sphere whose radius is about 0.4 of its atom's shortest bond, so a change in that bond at the face changes the value by that alone.", "The cut isn't flat, but goes round some atoms.", "The cut breaks 15.3 Ca–O (2.39 to 2.43 Å) and 5.1 Co–O (1.95 Å) bonds per nm², for the two new faces together.", "The slab is bare and stoichiometric. A learned potential (PET-OMat) chose its cut and starting positions, from which r²SCAN+U relaxed it, with its middle held. A reconstruction may have been missed.", "The remaining notes are on the crystal's structure and ground state.", "In our tests on oxides, the gap in r²SCAN with a U missed measured ones by 0.5 eV on average, and was about as often too wide as too narrow.", "r²SCAN+U can choose the wrong magnetic order, or give one to a crystal that really has none."], "caution": "Some of these results are doubtful; see the notes after them.", "structure": {"cell": {"a": 7.832, "c": 5.004}, "sites": [["Ca", "4e", 0.1692, 0.6692, 0.4992], ["Co", "2a", 0, 0, 0], ["Si", "4e", 0.3592, 0.8592, 0.0699], ["O", "2c", 0, 0.5, 0.8149], ["O", "4e", 0.3571, 0.8571, 0.7507], ["O", "8f", 0.0817, 0.1863, 0.7755]], "relaxed_in": "r²SCAN+U (U = 2.3 eV on Co)", "starting_structure": "a calculated one from the Materials Project", "slab": {"atoms": 72, "thickness_A": 23.5, "surface_cell": {"a": 5.0, "b": 7.83, "gamma": 90.0}}}, "values": {"surface_energy_J_per_m2": 1.26, "ionisation_energy_eV": 6.19, "electron_affinity_eV": 2.52, "ionisation_energy_hse06_eV": 6.7, "electron_affinity_hse06_eV": 2.23, "gap_at_face_eV": 2.95, "empty_surface_states_below_conduction_bottom_eV": 0.72, "tensile_surface_stress_averaged_over_directions_N_per_m": 0.9, "outer_atoms_move_out_from_slab_middle_A": {"O": -0.28}, "moment_within_spheres_of_topmost_atoms_μB": {"Co": 2.41}, "their_moment_within_spheres_in_the_crystal_μB": {"Co": 2.5}}, "ground_state": {"method": "r²SCAN+U", "program": "dft", "energy_above_hull_meV_per_atom": 15, "magnetic_order": "antiferromagnetic"}, "notes_on_the_results": {"notes": ["Relaxing moves O atoms by up to 1.3 Å, so the values are of a face that has rearranged, and may no longer end as it was cut.", "In HSE06 the crystal and the slab may have their open shells in different states, so its band edges are less sure.", "In the slab's middle, the orbitals that have a U started from the crystal's own filling. Near its faces they went on from a thinner slab's, which had started from that too. The free atoms were slightly shaken. Some or all of the outer Co ions ended in another filling than the crystal's. The outer ions' other fillings weren't searched, and one may lie lower."]}, "run_times": {"this_property": ["The learned potential PET-OMat, first guess at the structure, which DFT may not use (24 atoms): 10 s on 4 vCPUs (Intel Xeon).", "The learned potential PET-OMat, screening and relaxations of candidate slabs, 4 runs: from 4.5 min (at most 96 atoms, 1 face) to 11 min (at most 96 atoms, 8 faces) on 16 vCPUs, summing to 28 min.", "r²SCAN+U relaxation in a fixed cell, 10 runs (spin-polarised): from 31 s (24 atoms, 40 k-points, 6 steps) to 8.3 min (72 atoms, 6 k-points, cell with vacuum, 19 steps) on 16 vCPUs (AMD EPYC), summing to 31 min.", "r²SCAN+U single point, 3 runs (24 atoms, spin-polarised): from 51 s (40 k-points) to 58 s (48 k-points) on 4 vCPUs (AMD EPYC), summing to 2.7 min.", "r²SCAN+U single point, 12 runs (spin-polarised): from 32 s (48 atoms, 6 k-points, cell with vacuum) to 2.8 min (144 atoms, 4 k-points, cell with vacuum) on 16 vCPUs (AMD EPYC), summing to 16 min.", "r²SCAN+U single point with band energies, 3 runs (spin-polarised, cell with vacuum): from 2.8 min (72 atoms, 8 k-points, bands at 22 k-points) to 8.4 min (144 atoms, 4 k-points, bands at 14 k-points) on 16 vCPUs (AMD EPYC), summing to 16 min.", "r²SCAN+U single point with band energies, 2 runs (24 atoms, bands at 1 k-point, spin-polarised): 20 s (16 k-points) and 29 s (36 k-points) on 4 vCPUs (AMD EPYC).", "HSE06 single point (24 atoms, 16 k-points, spin-polarised): 34 s on 16 vCPUs (AMD EPYC).", "HSE06 single point, 2 runs (48 atoms, 6 k-points, spin-polarised, cell with vacuum): 79 min to 2.7 h each on 16 vCPUs (AMD EPYC).", "r²SCAN+U relaxation in a fixed cell, with its SCF unconverged (96 atoms, 4 k-points, spin-polarised, cell with vacuum): 17 min on 16 vCPUs (AMD EPYC).", "r²SCAN+U relaxation in a fixed cell (96 atoms, 4 k-points, spin-polarised, cell with vacuum, 6 steps): 57 min on 32 vCPUs (AMD EPYC).", "HSE06 single point, unfinished (96 atoms, 4 k-points, spin-polarised, cell with vacuum): 5.0 h on 32 vCPUs (AMD EPYC).", "Together these used 284 vCPU-hours.", "These runs were for 4 cuts of its faces together."]}}